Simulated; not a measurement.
{"formula": "C14H11FN2O3", "space_group": "Cc", "property": "refractive index and optical absorption", "method": {"name": "r²SCAN+rVV10 by independent particles, moved to HSE06's gap, without excitons, local fields, phonons or spin–orbit coupling", "program": "dft", "known_error": "In our tests on three crystals of molecules or rare-gas atoms the refractive index was 6 to 9% too high, partly because their relaxed cells are denser than the measured ones."}, "notes": ["Local fields, which are strong in a molecule or a molecular ion, would lower the index most along its bonds, and can halve the birefringence, though they hardly changed a carbonate's.", "The onsets rest on HSE06's gap, which is too narrow in such crystals, and leave out excitons, which lower a real edge and so take back much of that error, or reverse it. In our two tests, that gap lay 0.3 and 0.4 eV above the measured edge of absorption.", "Coordinates of k are in the reciprocal axes of the conventional cell."], "caution": "The crystal's structure or ground state is in some doubt; see the notes after the results.", "values": {"refractive_index_at_long_wavelengths": 2.01, "electronic_permittivity": 4.04, "refractive_index_at_589_nm": 2.33, "refractive_index_at_589_nm_by_polarisation": {"at 22° from a": 1.58, "along b": 2.03, "at 22° from c": 3.11}, "birefringence_at_long_wavelengths": 0.929, "birefringence_at_589_nm": 1.524, "abbe_number": null, "onset_of_direct_absorption_at_1_per_μm_eV": 2.56, "onset_above_band_gap_eV": 0.0, "onset_of_direct_absorption_at_10_per_μm_eV": 2.58, "direct_absorption_at_589_nm_per_μm": 0, "efficiency_of_an_ideal_solar_cell_0.5_μm_thick_by_direct_absorption_percent": 11.4}, "structure": {"cell": {"a": 10.335, "b": 13.464, "c": 8.184, "beta": 90.11}, "sites": [["C", "4a", 0, 0.0002, 0], ["C", "4a", 0.015, 0.1955, 0.888], ["C", "4a", 0.0187, 0.2963, 0.8396], ["C", "4a", 0.0648, 0.1664, 0.0369], ["C", "4a", 0.0694, 0.3674, 0.9438], ["C", "4a", 0.1185, 0.2389, 0.1433], ["C", "4a", 0.1194, 0.3396, 0.0959], ["C", "4a", 0.1706, 0.4134, 0.2056], ["C", "4a", 0.2736, 0.1268, 0.6505], ["C", "4a", 0.291, 0.2277, 0.6766], ["C", "4a", 0.3109, 0.0587, 0.7707], ["C", "4a", 0.3452, 0.2592, 0.8221], ["C", "4a", 0.3663, 0.0916, 0.9147], ["C", "4a", 0.3844, 0.1933, 0.9447], ["H", "4a", 0.0035, 0.0685, 0.5697], ["H", "4a", 0.0475, -0.0114, 0.8823], ["H", "4a", 0.0718, 0.4447, 0.9068], ["H", "4a", 0.1692, 0.4909, 0.1615], ["H", "4a", 0.1955, 0.2718, 0.341], ["H", "4a", 0.2309, 0.1016, 0.537], ["H", "4a", 0.2626, 0.2834, 0.5881], ["H", "4a", 0.2959, 0.0201, 0.2514], ["H", "4a", 0.3953, 0.0399, 1.009], ["H", "4a", 0.3996, 0.4773, 0.4804], ["H", "4a", 0.4724, 0.3579, 0.3055], ["O", "4a", 0.067, 0.0731, 0.095], ["O", "4a", 0.1652, 0.2097, 0.2865], ["O", "4a", 0.2137, 0.3941, 0.3433], ["N", "4a", 0.4333, 0.2333, 0.0907], ["N", "4a", 0.4749, 0.1683, 0.1891], ["F", "4a", 0.3598, 0.3573, 0.8447]], "relaxed_in": "r²SCAN+rVV10", "starting_structure": "a measured one from the Crystallography Open Database"}, "ground_state": {"method": "r²SCAN+rVV10", "program": "dft", "energy_above_hull_meV_per_atom": 335, "magnetic_order": "none"}, "notes_on_the_results": {"notes": ["Every transition is moved up by 0.66 eV, which makes the least direct gap 2.56 eV, as in HSE06. That is also its band gap.", "The transition across r²SCAN+rVV10's least direct gap, at the zone-boundary point k = (0.5, 0.5, −0.5), is weak: its Kane energy 2|p|²/m is 0.02 eV, as a mean over polarisations. The first transition at that point whose mean Kane energy is 1 eV or more lies 0.08 eV higher. But absorption is strong just above that gap, so the transition across the least direct gap doesn't describe the edge.", "The polarisations' onsets lie close together: their spread, from where one reaches 1 per μm to where all do, is 0.05 eV.", "Up to 10 eV, the mean ε₂, smoothed by 0.1 eV, has 6 peaks, of which the lowest in energy and the most prominent are 6.9 at 2.7 eV, 3.1 at 4.0 eV, 2.3 at 5.7 eV and 3.7 at 6.5 eV.", "The mean index rises by 1.1349 from 656 to 486 nm, for an Abbe number of 1.2, which doesn't count, since the crystal absorbs at or near those wavelengths.", "Sunlight (AM1.5G) offers 5.5 mA/cm² above the band gap of 2.56 eV, of which a film 500 nm thick on a mirror, with no reflection at its front, absorbs 5.5. With only the radiative loss of a perfect absorber with that gap, a film's efficiency would be 11.4%.", "The remaining notes are on the crystal's structure and ground state.", "Its volume ends 8% smaller than in the measured structure from which it began. The calculation leaves out thermal and zero-point expansion.", "In our tests on crystals of molecules, so narrow a gap in r²SCAN+rVV10 was typically 25 to 40% narrower than HSE06's, which may itself be too narrow."]}, "run_times": {"this_property": ["HSE06 single point with band energies (62 atoms, 3×3×3 k-mesh, bands at 5 k-points): 66 s on 32 vCPUs (Intel Xeon).", "r²SCAN+rVV10 single point with independent-particle optics (62 atoms, 36 k-points, 245 bands, k·p interpolation between the k-points): 92 s on 16 vCPUs (Intel Xeon).", "r²SCAN+rVV10 single point with independent-particle optics (62 atoms, 36 k-points, 1 k-point for the optics, 79 empty bands): 45 s on 16 vCPUs (Intel Xeon).", "Together these used 72 vCPU-minutes."]}}